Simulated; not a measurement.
{"formula": "CaIr5Zn7", "space_group": "Imm2", "property": "electric field gradients and quadrupole couplings", "method": {"name": "r²SCAN", "program": "dft", "known_error": "These runs use's own PAW data, which differ from the ground state's."}, "notes": ["The gradients are for atoms at rest. Vzz is the tensor's principal value of largest size. A coupling is the size of eQVzz/h, for the isotope's tabulated quadrupole moment Q (Stone, IAEA, INDC(NDS)-0833, 2021). A site's number counts its element's sites in the structure's order.", "Spin–orbit coupling is left out, which can move the gradients at and beside Ir. In our tests it moved some heavy elements' by next to nothing, and Bi's in Bi₂Se₃ by over half."], "caution": "Some of these results are doubtful; see the notes after them.", "values": {"sites": {"Ca": {"Vzz_1e21_V_per_m2": 1.3, "asymmetry": 0.25, "isotope": "43Ca", "quadrupole_coupling_size_MHz": 1.29, "highest_NQR_line_MHz": 0.274}, "Ir1": {"Vzz_1e21_V_per_m2": -18.4, "asymmetry": 0.09, "Vzz_axis": "along b", "isotope": "191Ir", "quadrupole_coupling_size_MHz": 364, "highest_NQR_line_MHz": 182}, "Ir2": {"Vzz_1e21_V_per_m2": -29.4, "asymmetry": 0.24, "Vzz_axis": "at 46° to its shortest bond (to Zn)", "isotope": "191Ir", "quadrupole_coupling_size_MHz": 580, "highest_NQR_line_MHz": 293}, "Zn1": {"Vzz_1e21_V_per_m2": 10.1, "asymmetry": 0.73, "isotope": "67Zn", "quadrupole_coupling_size_MHz": 29.8, "highest_NQR_line_MHz": 8.26}, "Zn2": {"Vzz_1e21_V_per_m2": 9.82, "asymmetry": 0.54, "isotope": "67Zn", "quadrupole_coupling_size_MHz": 29.0, "highest_NQR_line_MHz": 8.27}, "Zn3": {"Vzz_1e21_V_per_m2": -11.6, "asymmetry": 0.76, "isotope": "67Zn", "quadrupole_coupling_size_MHz": 34.2, "highest_NQR_line_MHz": 9.42}, "Zn4": {"Vzz_1e21_V_per_m2": -9.95, "asymmetry": 0.69, "isotope": "67Zn", "quadrupole_coupling_size_MHz": 29.3, "highest_NQR_line_MHz": 8.18}, "Zn5": {"Vzz_1e21_V_per_m2": -9.86, "asymmetry": 0.53, "isotope": "67Zn", "quadrupole_coupling_size_MHz": 29.1, "highest_NQR_line_MHz": 8.32}}}, "structure": {"cell": {"a": 5.485, "b": 8.759, "c": 8.481}, "sites": [["Ca", "2a", 0, 0, 0], ["Ir", "2b", 0, 0.5, 0.2624], ["Ir", "8e", 0.2442, 0.254, 0.7542], ["Zn", "2a", 0, 0, 0.3327], ["Zn", "2a", 0, 0, 0.6679], ["Zn", "2b", 0, 0.5, 0.7344], ["Zn", "4d", 0, 0.2872, 0.5004], ["Zn", "4d", 0, 0.336, 0.0071]], "relaxed_in": "r²SCAN", "starting_structure": "a calculated one from the Alexandria database"}, "ground_state": {"method": "r²SCAN", "program": "dft", "energy_above_hull_meV_per_atom": 60, "magnetic_order": "none"}, "notes_on_the_results": {"notes": ["By Löwdin's projections in the DFT code, Ir1's d orbitals hold 8.23 electrons, and dxy + dx²−y² − (dxz + dyz)/2 − dz² is +0.41, with z along the axis of Vzz; Ir2's d orbitals hold 8.41 electrons, and dxy + dx²−y² − (dxz + dyz)/2 − dz² is +0.21, with z along the axis of Vzz. These counts move charge from anions to cations, so they compare only between sites with like neighbours, and to about 0.03 electron. A positive imbalance makes Vzz more positive, but uneven p orbitals, which aren't counted, often outweigh it.", "The gradient at Ir1 and Ir2 is less sure than the known error says.", "At Ca, Zn1, Zn2, Zn3, Zn4 and Zn5, a coarser mesh of k-points may change the gradient by up to a quarter, or by 0.04 × 10²¹ V/m² where it is small."]}, "run_times": {"this_property": ["r²SCAN single point with electric field gradients (13 atoms, 1,008 k-points): 88 s on 4 vCPUs (Intel Xeon).", "r²SCAN single point with electric field gradients on a coarser k-mesh as a check (13 atoms, 500 k-points): 58 s on 4 vCPUs (Intel Xeon).", "r²SCAN single point (13 atoms, 500 k-points): 30 s on 16 vCPUs (AMD EPYC).", "Together these used 18 vCPU-minutes."]}}